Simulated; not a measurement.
{"formula": "Ca2MnNi3Ge4", "space_group": "P-4m2", "property": "magnetic ground state among collinear orders", "method": {"name": "r²SCAN", "program": "dft", "known_error": "On metals of V to Ni other than oxides and halides in our tests, it told rightly whether a magnet has a net moment or is an antiferromagnet in 82 of 96, made strong magnets' net moments 14% too large on average, and gave moments to 13 of 22 that have no magnetic order. Its competing phases and elements may have used any of our builds. Put on one zero, their energies agreed within 0.13 meV per atom in nine of ten, but about one magnetic run in fifty ended in another state."}, "notes": ["The moments are spins alone, and a site's is that within a sphere whose radius is about 0.4 of its atom's shortest bond.", "A label such as Ge3 counts that element's sites, in the structure's order.", "Plain r²SCAN's moments in the antiferromagnetic metals that we tested were about right where the measured ones are large, but 1 to 2 μB too high where those are about 2 μB or less. Plain r²SCAN also gives moments, small or large, to many metals that have no magnetic order."], "caution": "Some of these results are doubtful; see the notes after them.", "structure": {"cell": {"a": 4.062, "c": 10.094}, "sites": [["Ca", "2g", 0, 0.5, 0.2562], ["Mn", "1a", 0, 0, 0], ["Ni", "1b", 0.5, 0.5, 0], ["Ni", "2g", 0, 0.5, 0.6222], ["Ge", "1c", 0.5, 0.5, 0.5], ["Ge", "1d", 0, 0, 0.5], ["Ge", "2g", 0, 0.5, 0.8585]], "relaxed_in": "r²SCAN", "starting_structure": "a calculated one from the Alexandria database"}, "values": {"magnetic_order": "antiferromagnetic", "kind_of_order_is_decided_in_this_method": true, "net_moment_μB_per_formula_unit": 0.0, "site_moments_μB": {"Mn": [3.51, -3.51], "Ge3": [0.09, -0.09, 0.0]}, "list_of_orders": [{"order": "spins opposed in none of the Mn–Mn pairs at 4.07 Å and all at 10.05 Å", "energy_meV_per_magnetic_atom": -18.5}, {"order": "the ground state's order (spins opposed in half of the Mn–Mn pairs at 4.07 Å and all at 10.05 Å)", "energy_meV_per_magnetic_atom": -8.4}, {"order": "spins opposed in half of the Mn–Mn pairs at 4.07 Å and none at 10.05 Å", "energy_meV_per_magnetic_atom": -7.0}, {"order": "parallel spins", "energy_meV_per_magnetic_atom": 0}, {"order": "spins opposed in all of the Mn–Mn pairs at 4.07 Å and none at 10.05 Å", "energy_meV_per_magnetic_atom": 113}]}, "ground_state": {"method": "r²SCAN", "program": "dft", "energy_above_hull_meV_per_atom": 42}, "notes_on_the_results": {"notes": ["By their coarse meshes of k-points, the list's energies can be several meV off.", "Spins are opposed in half of the Mn–Mn pairs at 4.06 Å and in all at 5.74 Å. The spins form alternating (101) layers, 3.8 Å apart.", "This is the lowest state found from six collinear starts. The list's distances and energies, per Mn, are from rougher runs with fewer k-points, on the structure relaxed from parallel spins. With the two compared states relaxed and with the full k-points, this state lies 12.3 meV per Mn below parallel spins. The order that is lowest in the list ends 15.0 meV per Mn above this one. The list leaves out further states, from +122 up.", "By our own fit to the orders' energies, the couplings compete. So a non-collinear order, which this search leaves out, may be lower."]}}